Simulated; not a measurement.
{"formula": "CrH", "space_group": "P6_3/mmc", "property": "the elastic constants, and the bulk, shear and Young's moduli", "method": {"name": "small strains, starting from the crystal as relaxed in optB88-vdW", "program": "VASP 6.6.1", "run_in": "optB88-vdW", "as_run": ["VASP strained the relaxed crystal, in optB88-vdW."], "in_general": "The cell is strained slightly along each independent direction, its atoms are relaxed, and the elastic constants are read from the stresses, in the ground state's own method and magnetic order. The moduli are Hill's means for a dense polycrystal at 0 K. They say how a perfect crystal gives at first, and nothing of when it yields or breaks. Our DFT code, VASP or ABINIT gives the forces and stresses, and our own scripts fit the constants to them. Outside our DFT code they also relax the atoms, and they correct VASP's stress for its cutoff."}, "notes": ["VASP strained the relaxed crystal, in optB88-vdW."], "values": {"bulk_modulus_in_GPa": 248, "shear_modulus_in_GPa": 151, "Young's_modulus_in_GPa": 377}, "structure": {"cell": {"a": 2.671, "c": 4.344}, "sites": [["Cr", "2c", "1/3", "2/3", 0.25], ["H", "2a", 0, 0, 0]], "relaxed_in": "optB88-vdW", "starting_structure": "a calculated one from the Alexandria database"}, "notes_on_the_results": {"notes": ["Elastic constants in GPa (atoms relaxed under strains of about 2%, x along a and y in the plane of a and b): C₁₁ = 424, C₁₂ = 171, C₁₃ = 147, C₃₃ = 456, C₄₄ = 180.", "A polycrystal, by Hill's mean: bulk modulus 248 GPa, shear modulus 151 GPa, Young's modulus 377 GPa, Poisson's ratio 0.25."]}, "run_times": {"this_calculation": ["The learned potential PET-OMat, finite-difference Hessian to precondition DFT's relaxation, 4 runs (4 atoms): 1 to 6 s each on 4 vCPUs (Intel Xeon), summing to 14 s.", "VASP, optB88-vdW relaxation in a fixed cell for the elastic constants, 4 runs (4 atoms, 12,393 k-points): from 69 s (1 step) to 14 min (4 steps) on 16 vCPUs (AMD EPYC), summing to 26 min.", "Together these used 7.0 vCPU-hours."]}}